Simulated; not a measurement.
{"formula": "Sc4Sb2PSe", "space_group": "P2/m", "property": "orbital make-up of the electronic states", "method": {"name": "r²SCAN, with Löwdin's projections of the states", "program": "our DFT code", "known_error": "In our tests on 61 crystals, our DFT code and VASP agreed within 0.05 eV on a centre and 1 point on a share nine times in ten, but another choice of orbitals often changes a share by 10 to 60% of itself, and typically moves a centre by 0.1 eV, or by 0.3 for an early metal's d and 0.7 for a metal's p."}, "notes": ["Our DFT code projects the states on free atoms' orbitals, made orthogonal by Löwdin's method, and our own script averages over energy, so counts and shares are approximate.", "A shell's centre is the mean energy of the middle 80% of its filled states, over all its element's atoms, and its marks are the means around their 10% and 90% points. Its count includes its share of the bonds, so a formally empty shell has one too.", "Energies are from the Fermi level, and states are counted down to −17 eV. A shell may have gaps between its marks, so its centre is a mean and needn't be a level. Weight in a distant band can pull a mark far out, and the centre too.", "Densities of states are of both spins, and are converged to about 5%, except beside narrow peaks and in dips. Those at the Fermi level are averaged over about 0.1 eV, so beside a steep edge they take in its tail.", "The rest of the states lies in shells that aren't named, such as most elements' outer s, or in no orbital, as between the atoms. Most metals' empty p shells aren't projected on, so their neighbours' counts and shares take in part of that weight.", "The d shell of Sc is wide enough to take in part of the neighbours' states, so its weight in the filled states and at the Fermi level can be too high.", "These states are calculated without spin–orbit coupling, which would split Sb 5p and Se 4p."], "structure": {"cell": {"a": 6.869, "b": 3.96, "c": 6.95, "beta": 109.08}, "sites": [["Sc", "2m", 0.2331, 0, 0.7258], ["Sc", "2n", 0.246, 0.5, 0.2682], ["Sb", "1a", 0, 0, 0], ["Sb", "1e", 0.5, 0.5, 0], ["P", "1f", 0, 0.5, 0.5], ["Se", "1g", 0.5, 0, 0.5]], "relaxed_in": "r²SCAN", "starting_structure": "a calculated one from the Alexandria database"}, "values": {"filled_shells": {"Sc 3d": {"electrons_per_atom": 1.8, "centre_eV": -2.86, "lower_mark_eV": null, "upper_mark_eV": -0.6}, "Sb 5s": {"electrons_per_atom": 1.6, "centre_eV": -9.7, "lower_mark_eV": -10.4, "upper_mark_eV": -8.2}, "Sb 5p": {"electrons_per_atom": 4.0, "centre_eV": -2.79, "lower_mark_eV": -4.7, "upper_mark_eV": -1.4}, "P 3p": {"electrons_per_atom": 4.2, "centre_eV": -3.39, "lower_mark_eV": -4.8, "upper_mark_eV": -2.2}, "Se 4p": {"electrons_per_atom": 4.8, "centre_eV": -4.9, "lower_mark_eV": -5.8, "upper_mark_eV": -3.2}}, "states_at_the_fermi_level_per_eV_per_atom": 0.29, "mean_states_per_eV_per_atom_in_ranges_from_the_fermi_level": {"−1.5 to 0 eV": 0.24, "−0.3 to 0 eV": 0.25, "0 to 0.3 eV": 0.43, "0 to 1.5 eV": 0.77}, "shares_at_the_fermi_level_percent": {"Sc 3d": 81, "Sb 5p": 8, "P 3p": 2, "Se 4p": 2, "the rest": 7}, "states_at_the_fermi_level_per_eV_per_atom_of_its_element": {"Sc 3d": 0.48, "Sb 5s": 0.002, "Sb 5p": 0.098, "P 3p": 0.052, "Se 4p": 0.043}}, "ground_state": {"method": "r²SCAN", "program": "our DFT code", "energy_above_hull_meV_per_atom": 55, "magnetic_order": "none"}, "notes_on_the_results": {"notes": ["Part of Sc 3d lies far down, among the s bands, which pull its lower mark down to −7.3 eV, so that isn't given as a value.", "Within 1.5 eV of the Fermi level the density of states, per eV and atom and averaged over about 0.1 eV, is highest (1.64) at the upper end of that range. Within 1.5 eV of the Fermi level it is lowest (0.14) at −0.60 eV."]}, "run_times": {"this_property": ["Our DFT code, r²SCAN single point with density of states (8 atoms, 324 k-points, 1,700-point k-mesh for the density of states): 28 s on 16 vCPUs (AMD EPYC)."]}}